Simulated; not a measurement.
{"formula": "ScZrTiAl", "space_group": "P4/nmm", "property": "optical response and colour of a metal", "method": {"name": "r²SCAN", "program": "dft", "known_error": "In our tests on 21 metals, its reflectance near 633 nm missed the measured one by 4 percentage points in the median, but by 19 to 28 in copper, TiN and AuAl₂, and in an earlier test by 38 in VN."}, "notes": ["The spectrum is that of independent particles, without local fields or spin–orbit coupling. The free electrons' damping isn't calculated, but taken as 0.1 eV. The transitions between bands are smeared by 0.1 eV, and their lifetimes, which would smooth peaks and dips, are left out.", "A reflectance is a flat surface's at normal incidence, and the colour is that of its mirror reflection in daylight. They and ε are means over polarisations. The film is free-standing and has that mean ε, and the sunlight is AM1.5G. The sphere is far smaller than the wavelength, and a value for a range is a mean over photon energy. The dip is the lowest clear local minimum from 390 to 750 nm, and its place is only rough.", "The lowest plasmon is taken as the first energy at which ε₁ rises through zero with an ε₂ under 2, or under 5 if that zero is sharp. The strongest peak of energy loss can lie far higher. Over 8 eV ε₁ often grazes zero, so the plasmon can be many eV wide, and another zero could have counted. Its energy hasn't been tested against measurement."], "values": {"unscreened_plasma_energy_of_free_electrons_eV": 2.33, "least_unscreened_plasma_energy_over_polarisations_eV": 2.28, "polarisation_of_plasmon_and_onset": "none, as they are those of the mean ε", "lowest_plasmon_eV": 15.17, "interband_onset_eV": null, "reflectance_percent": {"450 nm": 53, "550 nm": 62, "633 nm": 59, "650 nm": 58}, "permittivity_at_633_nm": {"ε1": -0.36, "ε2": 27}, "dip_in_reflectance": {"wavelength_nm": 740, "reflectance_percent": 57}, "interband_ε2": {"0.5 eV": 83, "0.75 eV": 65, "1 eV": 40, "1.25 eV": 32, "1.5 eV": 26, "2 eV": 27, "3 eV": 13, "5 eV": 6.2}, "plasmonic_quality_−ε1/ε2_at_633_nm": 0.01, "colour_CIELAB": {"L*": 82, "a*": -3, "b*": 6, "C*": 7}, "sunlight_absorbed_by_an_opaque_piece_percent": 39, "daylight_through_a_10_nm_film_percent": 20, "width_of_hyperbolic_range_eV": 0.0, "absorption_of_a_small_sphere_in_water_um2_per_um3": {"400 to 700 nm": 16, "700 to 1350 nm": 4.8}, "mean_interband_ε2_from_800_to_2500_nm": 47}, "structure": {"origin_choice": 2, "cell": {"a": 4.194, "c": 8.943}, "sites": [["Sc", "2a", 0.75, 0.25, 0], ["Zr", "2c", 0.25, 0.25, 0.2653], ["Ti", "2b", 0.75, 0.25, 0.5], ["Al", "2c", 0.25, 0.25, 0.7298]], "relaxed_in": "r²SCAN", "starting_structure": "a calculated one from the Alexandria database"}, "ground_state": {"method": "r²SCAN", "program": "dft", "energy_above_hull_meV_per_atom": 72, "magnetic_order": "none"}, "notes_on_the_results": {"notes": ["The free electrons' plasma energy is 2.33 eV (2.3 across c and 2.4 along c). The mean ε₁ first rises through zero at 0.18 eV, but with an ε₂ of 214 that is too damped to count as a plasmon. The lowest zero that is sharp, or has little loss, is the plasmon at 15.17 eV.", "Up to 8 eV, the mean ε₂ of the transitions between bands has a local peak of 7.6 at 6.2 eV. It is already over 1 at 0.3 eV, the lowest energy that is looked at, so no onset is given. A clear window, in which it stays under 1 just above the plasmon, is looked for only where the plasmon lies under 5 eV.", "At 633 nm, by axis, ε is −2.1 + 24i across c and 3.2 + 33i along c. Depending on the polarisation, it reflects 58% across c and 60% along c, a contrast of 2 points.", "The absorption of a small sphere of it in water has no strong, clear peak between 0.5 and 5 eV, but rises to 86 μm² per μm³ by 5 eV. The sphere's plasmon needs ε₁ near −3.5 and a small ε₂.", "From 0.96 eV to 1.59 eV, ε₁ is negative for one polarisation and positive for another, and that is the widest of several such stretches. But to count as hyperbolic it has to be larger in size than ε₂ in both, and no such range is 0.05 eV wide. Within that stretch it comes nearest at 1.24 eV, where ε is −7.4 + 32i across c and 4.8 + 35i along c."]}, "run_times": {"this_property": ["r²SCAN single point with independent-particle optics (8 atoms, 384 k-points, 192-point k-mesh for the optics, 115 bands, k·p interpolation between the k-points): 37 s on 4 vCPUs (AMD EPYC)."]}}